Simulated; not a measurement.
{"formula": "Ag2SnTe2S", "space_group": "Cmc2_1", "property": "point defect", "of": {"defect": "Sn vacancy"}, "method": {"name": "r²SCAN+rVV10 supercell at one k-point, searched from several starting structures in PBEsol, corrected for its size, and set against HSE06's band edges", "program": "VASP 6.6.1, with our DFT code for the band edges and the permittivity, and pydefect 0.10.1 for the correction"}, "notes": ["Each charge's spin was chosen at a k-point that splits degenerate levels, and in PBEsol unless another came close there, so a higher one may be the true one. Only the nearest neighbours are listed, so longer bonds may be left out.", "The remaining notes are on the crystal's structure and ground state.", "r²SCAN+rVV10 puts Cu's and Ag's filled d levels too high, so such a compound's gap is typically 0.6 to 1.1 eV too narrow, and can close."], "caution": "Some of these results are doubtful; see the notes after them.", "structure": {"cell": {"a": 13.343, "b": 7.507, "c": 7.085}, "sites": [["Ag", "8b", 0.1448, 0.1743, 0], ["Sn", "4a", 0, 0.3425, 0.4975], ["Te", "8b", 0.1694, 0.1762, 0.6142], ["S", "4a", 0, 0.3503, 0.1368]], "relaxed_in": "r²SCAN+rVV10", "starting_structure": "a calculated one from the Alexandria database"}, "values": {"stable_charges": null, "transition_levels": null, "formation_energy_with_fermi_level_at_valence_band_top_eV": null, "formation_energy_with_fermi_level_in_mid_gap_eV": null}, "ground_state": {"method": "r²SCAN+rVV10", "program": "our DFT code", "energy_above_hull_meV_per_atom": 72, "magnetic_order": "none"}, "notes_on_the_results": {"notes": ["Charges from +2 to −4 were calculated, in a supercell of 48 atoms whose images lie 10.3 Å apart. There, at one mean-value k-point, away from Γ, VASP relaxed 45 defect structures with PBEsol, and then, with r²SCAN+rVV10, the best at each charge that the defect held. A relaxation stops, often at its first step in the second functional, once it is predicted to gain under 4 meV more in the first or 8 meV in the second, and that gain is counted. One that runs out of steps may have up to 50 meV left. The size correction (after Kumagai and Oba) uses a static permittivity of 12.3 to 13.9 by axis, from our DFT code's perturbation theory with r²SCAN. That functional gives this crystal a direct gap of only 0.28 eV, so the permittivity is a rough one, from a coarse k-mesh that avoids the points of high symmetry.", "The band edges are HSE06's, by our DFT code, 0.6 eV apart. Aligned by the mean electrostatic potential, HSE06's valence-band top lies 0.30 eV below r²SCAN+rVV10's, and its conduction-band bottom 0.14 eV above r²SCAN+rVV10's, whose gap is 0.15 eV with the supercell's settings. These values leave out spin–orbit coupling, which narrows the ground state's gap by 0.04 eV. Unless it is said below, a deep level stays put while those edges move, so its depth changes by that edge's shift.", "The defect's levels aren't settled, since at a charge of −3 the whole cell rearranged. Started from the same rearrangement, the perfect supercell gains nothing that matters in PBEsol, so the rearrangement is the defect's own, and reaches too far for this cell.", "The study goes on without counting those runs of the defect, so none of the numbers below is settled. That leaves no calculated state at a charge of −3, though one there may be stable. It may lie far lower, so any formation energy below may be far too high, and any charge beyond those that were calculated is a guess. As the Fermi level rises through the gap, the defect's charge goes from 0 to −1. (0/−1) lies 0.39 eV above the valence-band top and 0.20 eV below the conduction-band bottom.", "At a charge of −1, with one unpaired electron and 51% of the atoms' spin on two Te, one Te atom nearby moves 1.0 Å towards the site, and then has 2 Ag at 2.74 Å and 1 Te at 2.74 Å, while one other Te atom moves 0.8 Å towards the site. At a charge of 0, one Te atom nearby moves 1.0 Å, and then has 1 Te at 2.70 Å and 2 Ag at 2.74 Å, while one other Te atom moves 0.9 Å.", "Formation energy, not settled: 0.88 eV with the Fermi level in mid-gap (0.88 eV at the valence-band top and 0.68 eV at the conduction-band bottom), under the conditions of growth that favour the defect most, with a chemical potential, counted from the element at 0 K, of −0.71 eV for Sn, in equilibrium with elemental Te, solid Ag₂Te from the Materials Project and solid AgSnTe₂ (structure by analogy). These energies put the crystal 72 meV per atom above its competing phases of other formulas, so it is taken as level with them, which narrows the chemical potentials' range or fixes them.", "At a charge of −1 the defect can capture a hole from the valence-band top, which frees 0.39 eV. Its luminescence isn't settled, since its levels aren't, so these numbers are only for information. The atoms then move, by 6.1 amu^½ Å in mass-weighted distance, and give 0.08 eV to phonons, so the emission peaks at 0.31 eV. Of that relaxation, 0.03 eV is the correction for the cell's size, mostly for the ions' polarisation beyond it. The motion and its forces are only those within the cell. They relax too little within the cell for the phonons' energy to be told from noise, but by a classical estimate the band is 0.15 eV wide at half its height at 300 K. As it came, that energy is 13 meV, for a Huang–Rhys factor of 5.9, which is only for information. The two states' parabolas cross 0.31 eV up, which is the classical barrier to capture without light. Any error in HSE06's gap passes into these energies.", "At a charge of +2, −2 and −3 at least one starting structure didn't settle, or rearranged the whole cell, and is left out. At a charge of −2 or above, the vacancy's holes can bond the anions around it in many ways. So further starting structures brought those anions together, or moved one towards the empty site. The most promising new structures, if any, were also relaxed in r²SCAN+rVV10, and count where it finds them clearly lower. A still lower one isn't ruled out. The spin isn't settled, since with two unpaired electrons the charge of 0 lies only about 0.02 eV higher than with none. Not every starting structure settled in the search for a distortion that traps a hole at a charge of −2, so a lower state at a charge of −1 may have been missed.", "These further numbers aren't settled. A state at a charge of −3 isn't counted, since the whole cell rearranged. If it is counted, then by r²SCAN+rVV10's own states, at +2, +1, 0, −1, −2 and −3, (−1/−3) lies 0.11 eV below the conduction-band bottom."], "on_the_method": {"known_error": "This sort of defect wasn't checked systematically, but donors' levels deeper than 0.1 eV were 0.4 eV from measured ones on average, and anion vacancies' 0.6 eV; formation energies were 0.5 eV off for Schottky and Frenkel pairs, nearly all in halides, and a like calculation of neutral oxygen vacancies was 0.8 eV off."}}, "run_times": {"this_property": ["Our DFT code, r²SCAN single point, 2 runs (12 atoms): 15 s (36 k-points) and 29 s (120 k-points) on 4 vCPUs (AMD EPYC).", "Our DFT code, r²SCAN single point with band energies (12 atoms, 72 k-points, bands at 85 k-points): 23 s on 16 vCPUs (AMD EPYC).", "Our DFT code, r²SCAN single point with band energies, 2 runs (12 atoms, 72 k-points): 23 s (bands at 4 k-points) and 27 s (bands at 12 k-points) on 4 vCPUs (AMD EPYC).", "Our DFT code, HSE06 single point with band energies, 2 runs (12 atoms, 48 k-points): 3.9 min (bands at 3 k-points) and 4.5 min (bands at 4 k-points) on 16 vCPUs (AMD EPYC).", "Our DFT code, HSE06 single point (12 atoms, 48 k-points): 3.8 min on 16 vCPUs (AMD EPYC).", "Our DFT code, r²SCAN single point with band energies (12 atoms, 64 k-points, bands at 4 k-points): 20 s on 4 vCPUs (AMD EPYC).", "Our DFT code, r²SCAN DFPT permittivity and Born charges with their ground state (12 atoms, 3×3×3 k-mesh): 4.3 min on 16 vCPUs (AMD EPYC).", "Our DFT code, r²SCAN DFPT Γ-point phonons with their ground state (12 atoms, 3×3×3 k-mesh): 34 min on 16 vCPUs (AMD EPYC).", "pydefect, finite-size charge corrections, 40 runs: 2 to 4 s each on 4 vCPUs, summing to 1.8 min.", "Its runs, timed or not, include those on the perfect crystal, and any on an element, but not those behind its hull of competing phases."]}}